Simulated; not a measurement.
{"formula": "Cu2MoO4", "space_group": "Fddd", "property": "point defect", "of": {"defect": "interstitial H"}, "method": {"name": "HSE06 supercell at one k-point, with the atoms held where r²SCAN left them after a search in PBEsol, and corrected for its size", "program": "VASP 6.6.1, with our DFT code for the band gap and the permittivities, and pydefect 0.10.1 for the correction", "known_error": "Hydrogen's levels were 0.09 eV from measured ones on average in eight semiconductors."}, "notes": ["Charges from +1 to −1 were calculated, in a supercell of 70 atoms whose images lie 9.9 Å apart. There, at one mean-value k-point, away from Γ, VASP relaxed eleven defect structures with PBEsol, and then, with r²SCAN, the best at each charge that the defect held. A relaxation stops, often at its first step in the second functional, once it is predicted to gain under 4 meV more in the first or 8 meV in the second, and that gain is counted. One that runs out of steps may have up to 50 meV left. The size correction (after Kumagai and Oba) uses a static permittivity of 7.4 to 9.7 by axis.", "Only its likeliest places were calculated, so a lower one may have been missed. Only the nearest neighbours are listed, so longer bonds may be left out.", "In such a compound of Mo, HSE06's gap may be too wide as well as too narrow, and the levels' depths err with it.", "The remaining notes are on the crystal's structure and ground state.", "r²SCAN binds monovalent Cu in oxides too weakly against divalent Cu and the metal, by about 0.1 eV for each Cu atom in our test against measurement. So it makes Cu₂O unstable against CuO and Cu, though the real one is stable.", "r²SCAN puts Cu's and Ag's filled d levels too high, so such a compound's gap is typically 0.8 to 1.5 eV too narrow, and can close."], "caution": "Some of these results are doubtful; see the notes after them.", "values": {"host_band_gap_eV": 2.54, "stable_charges": [1, -1], "further_charges_may_be_stable": true, "transition_levels": [{"charges": "+1/-1", "above_valence_band_eV": 1.22, "below_conduction_band_eV": 1.32}]}, "structure": {"origin_choice": 2, "cell": {"a": 8.917, "b": 9.26, "c": 9.949}, "sites": [["Cu", "16g", 0.125, 0.125, 0.4927], ["Mo", "8a", 0.125, 0.125, 0.125], ["O", "32h", -0.0133, 0.267, 0.4833]], "relaxed_in": "r²SCAN", "starting_structure": "a calculated one from the Open Quantum Materials Database"}, "ground_state": {"method": "r²SCAN", "program": "our DFT code", "energy_above_hull_meV_per_atom": 52, "magnetic_order": "none"}, "notes_on_the_results": {"notes": ["VASP then ran HSE06 on four of the defect's structures and on the perfect cell, with the atoms held. Those are the states that were stable in r²SCAN or might become so, and the hybrid hasn't tested any other charge. The valence-band top is the perfect cell's highest level, moved by r²SCAN's step from its k-point to the true top, and the gap of 2.5 eV is HSE06's by our DFT code.", "As the Fermi level rises through the gap, the defect's charge goes from +1 to −1. (+1/−1) lies 1.22 eV above the valence-band top and 1.32 eV below the conduction-band bottom. It takes more than one electron at once, but there the charge 0 lies 0.03 eV higher, so near that a negative U isn't shown.", "Counting from the valence-band top, the study from r²SCAN's energies, in the same gap, has (+1/0) at 1.08 eV; (0/−1) at 1.14 eV.", "At a charge of +1, it has 1 O at 1.06 Å. At a charge of −1, it has 3 Cu at 1.60 to 1.86 Å, and one O atom has moved 0.9 Å away from it.", "At a charge of −1 at least one starting structure didn't settle, or rearranged the whole cell, and is left out.", "The remaining notes are on the crystal's structure and ground state.", "The crystal's relaxation moved far from the starting structure."]}, "run_times": {"this_property": ["Our DFT code, r²SCAN single point (14 atoms, 4×4×4 k-mesh): 17 s on 4 vCPUs (Intel Xeon Platinum 8259CL).", "Our DFT code, HSE06 single point with band energies (14 atoms, 4×4×4 k-mesh, bands at 2 k-points): 68 s on 16 vCPUs (AMD EPYC).", "Our DFT code, r²SCAN single point with band energies (14 atoms, 5×5×5 k-mesh, bands at 4 k-points): 36 s on 4 vCPUs (AMD EPYC 7R43).", "Our DFT code, r²SCAN DFPT Γ-point phonons, permittivity and Born charges with their ground state (14 atoms, 75 k-points, further k-points of its own for the field's response): 2.5 min on 4 vCPUs (Intel Xeon 6975P-C).", "pydefect, finite-size charge corrections, 19 runs: 2 to 3 s each on 4 vCPUs, summing to 44 s.", "Its runs, timed or not, include those on the perfect crystal, and the semilocal search for the defect's structures."]}}